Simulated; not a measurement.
{"formula": "Ni2P", "space_group": "P-62m", "property": "relaxed structure and ground state", "method": {"name": "r²SCANh", "program": "dft", "in_general": "The crystal is relaxed with density functional theory in a plane-wave PAW code, using r²SCANh, a hybrid of r²SCAN with a tenth of exact exchange, with spin. DFT starts from a learned potential's guess (PET-MAD or PET-OMat) where that lies near the starting structure, and from the starting structure too where the guess goes far. A few collinear magnetic orders are tried wherever a moment survives, and the relaxation keeps the starting symmetry unless such an order lowers it. All this is at 0 K, for perfectly ordered crystals, without zero-point energy, spin–orbit coupling, a Hubbard U or long-range dispersion forces. Here r²SCAN relaxes each crystal first and searches its magnetic orders. r²SCANh then relaxes it again on a coarser k-mesh, and its energy is corrected to the usual mesh by the change that r²SCAN shows between the two. That leaves an error of about 2 meV per atom in an insulator, and up to 20 in a metal. Where both functionals give a crystal no moments and a gap of over 0.15 eV, and r²SCAN shows that the coarser mesh displaces its structure, that is corrected in the same way.", "caveats": ["Elemental Ni's magnetic order and energy are in doubt, since its d orbitals have several states. In our tests in HSE06, a ferromagnet of lower symmetry lay 0.05 eV per atom below the cubic one that was compared."]}, "notes": ["r²SCANh began from r²SCAN's result, and ran on a coarser k-mesh. Its energy is corrected to the usual mesh by the change that r²SCAN shows between the two, which in a metal leaves it uncertain by 5 to 20 meV per atom.", "Elemental Ni's magnetic order and energy are in doubt, since its d orbitals have several states. In our tests in HSE06, a ferromagnet of lower symmetry lay 0.05 eV per atom below the cubic one that was compared."], "structure": {"cell": {"a": 5.793, "c": 3.321}, "sites": [["Ni", "3f", 0.4054, 0, 0], ["Ni", "3g", 0.7423, 0, 0.5], ["P", "1a", 0, 0, 0], ["P", "2d", "1/3", "2/3", 0.5]], "relaxed_in": "r²SCANh", "starting_structure": "a measured one from the Crystallography Open Database", "before_relaxation": {"space_group": "P-62m", "cell": {"a": 5.859, "c": 3.382}, "sites": [["Ni", "3f", 0.4043, 0, 0], ["Ni", "3g", 0.7425, 0, 0.5], ["P", "1a", 0, 0, 0], ["P", "2d", "1/3", "2/3", 0.5]]}}, "values": {"volume_Å3_per_atom": 10.72, "density_g_per_cm3": 7.66, "formation_energy_eV_per_atom": -0.518, "band_gap_eV": 0.0, "magnetic_order": "none"}, "measured": ["Measured at an unlisted temperature: a = 5.859 Å and c = 3.382 Å (Arkiv foer Kemi 23, 335, 1965; COD 1537576). The relaxed volume is 4.0% smaller. In the measured cell, the relaxed fractional coordinates put every atom within 0.01 Å of its measured place."], "notes_on_the_results": {"notes": ["Relaxed Ni₂P: space group P-62m, 9 atoms in the primitive cell, 10.72 Å³ per atom, 7.66 g/cm³", "Neighbours: Ni1 has 5 P (1 at 2.35 and 4 at 2.42 Å) and 6 Ni (2 at 2.56 and 4 at 2.64 Å). Ni2 has 4 P (2 at 2.18 and 2 at 2.23 Å) and 8 Ni (2 at 2.56, 2 at 2.59 and 4 at 2.64 Å) [NiP₄ tetrahedron, angles 96 to 115°]. P1 has 9 Ni (6 at 2.23 and 3 at 2.35 Å) [PNi₉ tricapped trigonal prism]. P2 has 9 Ni (3 at 2.18 and 6 at 2.42 Å) [PNi₉ tricapped trigonal prism].", "Formation energy: −0.518 eV per atom, from ferromagnetic fcc Ni (space group Fm-3m) and black P (space group Cmce; measured enthalpies usually start from red P or else from white P, which lies higher).", "Magnetism: no moments. No lower state with moments came from a search in r²SCAN, or from a start with high spins in r²SCANh.", "r²SCAN had relaxed the crystal to 10.89 Å³ per atom.", "Band gap (r²SCANh): none, so it is a metal."]}, "run_times": {"this_calculation": ["r²SCAN single point, 12 runs (9 atoms): from 4 s (200 k-points) to 27 s (396 k-points, spin-polarised, light settings) on 4 vCPUs, summing to 2.7 min.", "r²SCAN single point, 2 runs (18 atoms, spin-polarised, light settings): 10 s (198 k-points) and 26 s (6×6×6 k-mesh) on 16 vCPUs.", "r²SCAN relaxation (9 atoms, 539 k-points, 6 steps): 27 s on 4 vCPUs (Intel Xeon Platinum 8259CL).", "r²SCANh single point, 3 runs (9 atoms, 200 k-points): from 40 s to 2.1 min (spin-polarised) on 16 vCPUs, summing to 4.8 min.", "r²SCANh relaxation (9 atoms, 200 k-points, 6 steps): 3.2 min on 16 vCPUs (AMD EPYC).", "Together these used 2.5 vCPU-hours."]}}